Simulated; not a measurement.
{"formula": "Cs2KCdF6", "space_group": "Fm-3m", "property": "band gap", "method": {"name": "HSE06, without phonons or spin–orbit coupling", "program": "dft", "known_error": "We have no test on such magnets, and in our tests on 44 magnetic insulators of 3d metals HSE06 missed the measured gap by 0.7 eV on average."}, "notes": ["The least direct gap is taken within one spin.", "HSE06's band edges were sought on its k-mesh, at points where the ground state's bands lie at or near their edges, and where its own levels pointed to a narrower gap. So a place that symmetry doesn't fix is usually taken from those bands, and is only rough.", "Coordinates of k are in the reciprocal axes of the conventional cell.", "The remaining notes are on the crystal's structure and ground state.", "Without a U, r²SCAN can turn an insulating oxide or halide with moments into a metal.", "r²SCAN can give a metal moments that are too large, or that the real one lacks, and can choose the wrong order."], "caution": "The crystal's structure or ground state is in some doubt; see the notes after the results.", "structure": {"cell": {"a": 9.291}, "sites": [["Cs", "8c", 0.25, 0.25, 0.25], ["K", "4a", 0, 0, 0], ["Cd", "4b", 0.5, 0.5, 0.5], ["F", "24e", 0.2706, 0, 0]], "relaxed_in": "r²SCAN", "starting_structure": "a calculated one from the Alexandria database"}, "values": {"band_gap_eV": 0.26, "gap_type": "indirect", "valence_top_at": "L", "conduction_bottom_at": "X", "least_direct_gap_eV": 0.44, "least_direct_gap_at": "near k = (0.61, 0.61, 0)", "sizes_of_the_largest_moments_within_atomic_spheres_μB": {"F": 0.26, "Cd": 0.23}}, "ground_state": {"method": "r²SCAN", "program": "dft", "energy_above_hull_meV_per_atom": 0, "band_gap_eV": 0.0, "magnetic_order": "ferromagnetic", "kind_of_order_is_decided_in_this_method": false}, "notes_on_the_results": {"notes": ["Both edges belong to the minority spin.", "The remaining notes are on the crystal's structure and ground state.", "The crystal's relaxation began in space group C2/m with 10 atoms in the primitive cell, and ended within 0.03 Å of the higher symmetry of space group Fm-3m.", "The magnetic order is undecided, since the lowest states are too close to rank with confidence."]}, "run_times": {"this_property": ["HSE06 single point with band energies, 3 runs (10 atoms, 4×4×4 k-mesh, spin-polarised): from 38 s (bands at 1 k-point) to 85 s (bands at 11 k-points) on 16 vCPUs, summing to 2.7 min."]}}